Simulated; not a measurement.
{"formula": "MoIrSi", "space_group": "Pnma", "property": "orbital make-up of the electronic states", "method": {"name": "r²SCAN, with Löwdin's projections of the states", "program": "our DFT code", "known_error": "In our tests on 61 crystals, our DFT code and VASP agreed within 0.05 eV on a centre and 1 point on a share nine times in ten, but another choice of orbitals often changes a share by 10 to 60% of itself, and typically moves a centre by 0.1 eV, or by 0.3 for an early metal's d and 0.7 for a metal's p."}, "notes": ["Our DFT code projects the states on free atoms' orbitals, made orthogonal by Löwdin's method, and our own script averages over energy, so counts and shares are approximate.", "A shell's centre is the mean energy of the middle 80% of its filled states, over all its element's atoms, and its marks are the means around their 10% and 90% points. Its count includes its share of the bonds, so a formally empty shell has one too.", "Energies are from the Fermi level, and states are counted down to −12 eV, or −17 for Mo 4d and Si 3p. A shell may have gaps between its marks, so its centre is a mean and needn't be a level. Weight in a distant band can pull a mark far out, and the centre too.", "Densities of states are of both spins, and are converged to about 5%, except beside narrow peaks and in dips. Those at the Fermi level are averaged over about 0.1 eV, so beside a steep edge they take in its tail.", "The rest of the states lies in shells that aren't named, such as most elements' outer s, or in no orbital, as between the atoms. Most metals' empty p shells aren't projected on, so their neighbours' counts and shares take in part of that weight.", "These states are calculated without spin–orbit coupling, which would split Ir 5d.", "The remaining notes are on the crystal's structure and ground state.", "r²SCAN can give a metal moments that are too large, or that the real one lacks, and can choose the wrong order."], "values": {"filled_shells": {"Mo 4d": {"electrons_per_atom": 5.3, "centre_eV": -2.75, "lower_mark_eV": -6.5, "upper_mark_eV": -0.6}, "Ir 5d": {"electrons_per_atom": 8.0, "centre_eV": -4.03, "lower_mark_eV": -6.7, "upper_mark_eV": -1.5}, "Si 3p": {"electrons_per_atom": 2.8, "centre_eV": -4.88, "lower_mark_eV": -7.3, "upper_mark_eV": -1.8}}, "states_at_the_fermi_level_per_eV_per_atom": 0.27, "mean_states_per_eV_per_atom_in_ranges_from_the_fermi_level": {"−1.5 to 0 eV": 0.62, "−0.3 to 0 eV": 0.31, "0 to 0.3 eV": 0.4, "0 to 1.5 eV": 0.69}, "shares_at_the_fermi_level_percent": {"Mo 4d": 65, "Ir 5d": 24, "Si 3p": 6, "the rest": 6}, "states_at_the_fermi_level_per_eV_per_atom_of_its_element": {"Mo 4d": 0.52, "Ir 5d": 0.19, "Si 3p": 0.045}}, "structure": {"cell": {"a": 6.226, "b": 3.848, "c": 7.099}, "sites": [["Mo", "4c", 0.0267, 0.25, 0.1699], ["Ir", "4c", 0.1455, 0.25, 0.5636], ["Si", "4c", 0.262, 0.25, 0.8785]], "relaxed_in": "r²SCAN", "starting_structure": "a calculated one from the Open Quantum Materials Database"}, "ground_state": {"method": "r²SCAN", "program": "our DFT code", "energy_above_hull_meV_per_atom": 0, "magnetic_order": "antiferromagnetic"}, "notes_on_the_results": {"notes": ["Within 1.5 eV of the Fermi level the density of states, per eV and atom and averaged over about 0.1 eV, is highest (1.12) at +1.00 eV. Within 1.5 eV of the Fermi level it is lowest (0.25) at −0.05 eV."]}, "run_times": {"this_property": ["Our DFT code, r²SCAN single point with density of states (12 atoms, 270 k-points, 1,870-point k-mesh for the density of states, spin-polarised): 92 s on 16 vCPUs (AMD EPYC)."]}}